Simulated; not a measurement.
{"formula": "CaPbSn2S4", "space_group": "P2/m", "property": "spin–orbit splittings at the band edges", "method": {"name": "r²SCAN with spin–orbit coupling", "program": "dft", "known_error": "In our tests on 11 semiconductors with no atom heavier than tellurium, r²SCAN's split-off energies were typically 5% under the measured ones (in Carrier and Wei, arXiv:cond-mat/0403409), while its gaps are usually too narrow, and its spin splittings have had only one test against measurement (Sakano et al., arXiv:1205.3005)."}, "notes": ["The bands, and so the gap, were made self-consistent with spin–orbit coupling, with no atom moved.", "The ground state's gap with the coupling is from another run, whose band edges were sought in another way.", "The remaining notes are on the crystal's structure and ground state.", "The ground state's two gaps alone don't show whether spin–orbit coupling has inverted the bands.", "Without spin–orbit coupling, the gap in r²SCAN+rVV10 of a compound of Pb, Bi or Po can be far wider than the real one, as it is in PbTe and Bi₂Te₃.", "With spin–orbit coupling a gap in r²SCAN+rVV10 is usually too narrow, unless the bands are inverted, so it needn't be nearer the real one than the gap without."], "values": {"r²SCAN_gap_without_the_coupling_eV": 0.21, "r²SCAN_gap_with_the_coupling_eV": 0.0}, "structure": {"cell": {"a": 7.128, "b": 4.102, "c": 7.134, "beta": 109.32}, "sites": [["Ca", "1a", 0, 0, 0], ["Pb", "1f", 0, 0.5, 0.5], ["Sn", "1e", 0.5, 0.5, 0], ["Sn", "1g", 0.5, 0, 0.5], ["S", "2m", 0.2524, 0, 0.76], ["S", "2n", 0.2462, 0.5, 0.2397]], "relaxed_in": "r²SCAN+rVV10", "starting_structure": "a calculated one from the Alexandria database"}, "ground_state": {"method": "r²SCAN+rVV10", "program": "dft", "energy_above_hull_meV_per_atom": 76, "magnetic_order": "none"}, "notes_on_the_results": {"notes": ["With the coupling any gap is under 0.05 eV in this functional, so there are no band edges to tell of."]}, "run_times": {"this_property": ["r²SCAN single point, 2 runs (8 atoms): 13 s (54 k-points) and 29 s (224 k-points) on 4 vCPUs (Intel Xeon).", "r²SCAN single point with band energies (8 atoms, 120 k-points, bands at 210 k-points): 9 s on 16 vCPUs (Intel Xeon).", "r²SCAN single point with band energies, 2 runs (8 atoms, 120 k-points): 18 s (bands at 5 k-points) and 22 s (bands at 30 k-points) on 4 vCPUs (Intel Xeon).", "r²SCAN+SOC single point with band energies (8 atoms, 80 k-points, with a search for the band edges over many further k-points): 20 s on 16 vCPUs (Intel Xeon).", "Together these used 13 vCPU-minutes."]}}